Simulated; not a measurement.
{"formula": "C24H16Cl2CuN2O4", "space_group": "P-1", "property": "Bader charges", "method": {"name": "r²SCAN+rVV10, with Bader's analysis of the density", "program": "our DFT code", "known_error": "In our tests on over 100 crystals, our DFT code's and VASP's mean charges of an element differed by 0.01 e in the median, and by about 0.3 e at most, in perchlorates, where our DFT code's match a calculation with all the electrons."}, "notes": ["Sites are numbered by element in the order of the structure's list, and are given only where an element's atoms differ by 0.05 e or more.", "A Bader charge is not an oxidation state: in a salt it's usually smaller, and in an alloy it also counts how the atoms share the space.", "Our own script averages the atoms' charges, and gives any maximum of the density on a bond between two like atoms of a non-metal or metalloid to those atoms.", "The remaining notes are on the crystal's structure and ground state.", "r²SCAN binds monovalent Cu in oxides too weakly against divalent Cu and the metal, by about 0.1 eV for each Cu atom in our test against measurement. So it makes Cu₂O unstable against CuO and Cu, though the real one is stable.", "Without a U, the gap in r²SCAN+rVV10 of a compound with moments on an open d shell can be several times too narrow.", "r²SCAN+rVV10 can choose the wrong magnetic order, or give one to a crystal that really has none."], "caution": "The crystal's structure or ground state is in some doubt; see the notes after the results.", "values": {"mean_charges_e": {"N": -1.31, "H": 0.1, "Cu": 1.16, "C": 0.23, "O": -1.24, "Cl": -0.28}, "charges_of_unlike_sites_e": {"H1": 0.13, "H2": 0.09, "H3": 0.07, "H4": 0.07, "H5": 0.09, "H6": 0.11, "H7": 0.08, "H8": 0.14, "C1": 0.51, "C2": 1.69, "C3": -0.02, "C4": -0.02, "C5": -0.02, "C6": 0.02, "C7": 0.01, "C8": 0.53, "C9": 0.02, "C10": 0.0, "C11": -0.01, "C12": -0.01}, "mean_basin_volumes_Å3": {"N": 13.0, "H": 6.0, "Cu": 11.2, "C": 10.1, "O": 15.9, "Cl": 31.5}}, "structure": {"cell": {"a": 5.196, "b": 8.997, "c": 11.847, "alpha": 108.26, "beta": 87.58, "gamma": 100.14}, "sites": [["N", "2i", 0.2009, 0.8224, 0.9931], ["H", "2i", 0.0428, 0.3384, 0.1384], ["H", "2i", -0.0237, 0.0804, 0.4497], ["H", "2i", 0.1583, 0.432, 0.8563], ["H", "2i", 0.1569, 0.5881, 0.5517], ["H", "2i", 0.2474, 0.191, 0.636], ["H", "2i", 0.3127, 0.2471, 0.8667], ["H", "2i", 0.4246, 0.7073, 0.7368], ["H", "2i", 0.4732, 0.964, 0.1225], ["Cu", "1a", 0, 0, 0], ["C", "2i", 0.1208, 0.6749, 0.9196], ["C", "2i", 0.1024, 0.0982, 0.2338], ["C", "2i", 0.1679, 0.1512, 0.4508], ["C", "2i", 0.2353, 0.547, 0.9182], ["C", "2i", 0.2608, 0.1774, 0.3454], ["C", "2i", 0.3457, 0.6616, 0.5517], ["C", "2i", 0.3167, 0.2147, 0.5547], ["C", "2i", 0.4048, 0.8444, 0.0658], ["C", "2i", 0.441, 0.6923, 0.4485], ["C", "2i", 0.4407, 0.5673, 0.9971], ["C", "2i", 0.4736, 0.2782, 0.9293], ["C", "2i", 0.4959, 0.7281, 0.6549], ["O", "2i", 0.1007, -0.0017, 0.7682], ["O", "2i", 0.1964, 0.1339, 0.1409], ["Cl", "2i", 0.2524, 0.6107, 0.3187]], "relaxed_in": "r²SCAN+rVV10", "starting_structure": "a measured one from the Crystallography Open Database"}, "ground_state": {"method": "r²SCAN+rVV10", "program": "our DFT code", "energy_above_hull_meV_per_atom": 274, "magnetic_order": "ferromagnetic", "kind_of_order_is_decided_in_this_method": false}, "notes_on_the_results": {"notes": ["The basins leave out 3% of the cell, where the density is under 0.001 electrons per bohr³.", "The remaining notes are on the crystal's structure and ground state.", "Its volume ends 6% smaller than in the measured structure from which it began. The calculation leaves out thermal and zero-point expansion.", "The magnetic order is undecided, since the lowest states are too close to rank with confidence."]}, "run_times": {"this_property": ["Our DFT code, r²SCAN+rVV10 single point with Bader charges (49 atoms, 96 k-points, spin-polarised): 2.0 min on 16 vCPUs (AMD EPYC)."]}}